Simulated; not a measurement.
{"formula": "Rh3S4", "space_group": "Fd-3m", "property": "relaxed structure and formation energy", "method": {"name": "r²SCAN", "program": "dft", "known_error": "On compounds other than oxides and halides in our tests, it missed measured formation enthalpies by 0.06 eV per atom and volumes by 1.6% on average. Its competing phases and elements may have used any of our builds. Put on one zero, their energies agreed within 0.13 meV per atom in nine of ten, but about one magnetic run in fifty ended in another state."}, "notes": ["A learned potential took the relaxation's first steps, and DFT finished it. No distortion of lower symmetry was looked for, except any that an order of spins or orbitals brings, so the crystal may be unstable against one.", "The hull is built from a list of measured and predicted phases of these elements, in the same method. Most of those were relaxed by a learned potential and then loosely by DFT, which in a few left the potential's cell as it was.", "In our tests the cohesive energies of 22 transition metals missed by 0.4 eV per atom on average, and a compound carries its elements' errors in proportion.", "The states at the Fermi level are averaged over about 0.1 eV.", "A label such as Rh1 counts that element's sites, in the structure's order.", "The formation energy is relative to fcc Rh and orthorhombic S₈."], "caution": "Some of these results are doubtful; see the notes after them.", "values": {"formation_energy_eV_per_atom": -0.547, "energy_above_hull_meV_per_atom": 72, "cohesive_energy_eV_per_atom": 4.57, "band_gap_eV": 0.0, "states_at_fermi_level_per_eV_per_atom": 0.34, "unenhanced_sommerfeld_coefficient_mJ_per_K2_per_mol_of_atoms": 0.8, "density_g_per_cm3": 6.15, "volume_Å3_per_atom": 16.85, "magnetic_order": "antiferromagnetic", "kind_of_order_is_decided_in_this_method": false, "net_moment_μB_per_formula_unit": 0.0, "dimensions_of_bonding": 3, "is_polar": false, "nearest_neighbours_Å": {"Rh–S": 2.27}, "neighbours": {"Rh1": "4 S at 2.27 Å [RhS₄ tetrahedron]", "Rh2": "6 S at 2.37 Å [RhS₆ octahedron, angles 86 to 94°]", "S": "4 Rh (1 at 2.27 and 3 at 2.37 Å)"}, "shortest_distances_of_other_pairs_Å": {"Rh–Rh": 3.47}, "lowest_mixture_of_other_formulas": [{"formula": "Rh2S3", "space_group": "Pbcn", "share_of_atoms": 0.782, "formation_energy_eV_per_atom": -0.626, "structure_is_from": "the Materials Project"}, {"formula": "Rh17S15", "space_group": "Pm-3m", "share_of_atoms": 0.218, "formation_energy_eV_per_atom": -0.553, "structure_is_from": "the Materials Project"}], "energy_above_that_mixture_meV_per_atom": 63}, "measured": ["Measured on Rh3S4 (C2/m): formation enthalpy -357.73 kJ/mol (298 K).", "Measured on Rh3S4 (C2/m): formation enthalpy -357.7 kJ/mol (298 K).", "Measured on Rh3S4 (C2/m): formation enthalpy -357.73 kJ/mol, or -0.52966 eV/atom (298 K)."], "structure": {"origin_choice": 2, "cell": {"a": 9.808}, "sites": [["Rh", "8a", 0.125, 0.125, 0.125], ["Rh", "16d", 0.5, 0.5, 0.5], ["S", "32e", 0.2583, 0.2583, 0.2583]], "relaxed_in": "r²SCAN", "before_relaxation": {"source": "a guess, made by putting other elements into another crystal's structure, and relaxing or resizing it with learned potentials", "space_group": "Fd-3m", "origin_choice": 2, "cell": {"a": 9.779}, "sites": [["Rh", "8a", 0.125, 0.125, 0.125], ["Rh", "16d", 0.5, 0.5, 0.5], ["S", "32e", 0.2574, 0.2574, 0.2574]]}}, "notes_on_the_results": {"notes": ["Through its 4 S, Rh1 shares corners with 12 Rh (Rh–S–Rh 122°). Through its 6 S, Rh2 shares edges with 6 Rh, and corners with 6 Rh (Rh–S–Rh 122°).", "The crystal lies 72 meV per atom above another structure of this formula, one from the Materials Project in space group C2/m. That structure has a formation energy of −0.619 eV per atom and 16.0 Å³ per atom, and is listed with 21 atoms in its primitive cell. On its own mesh of k-points, that structure's gap is zero in r²SCAN.", "The relaxed crystal is itself among the listed phases, one built by analogy with a form of Co₃S₄.", "The magnetic order is undecided, since the lowest states are too close to rank with confidence. Only some starts reach its moments, and DFT often gives such a metal moments that the real one lacks, so this one's may not be real.", "Relaxing the crystal in its magnetic order failed or led to another order, so its structure is not its own minimum."]}, "run_times": {"relaxation_and_ground_state": ["The learned potential PET-MAD, first guess at the structure, which DFT may not use (14 atoms): 10 s on 4 vCPUs (Intel Xeon).", "r²SCAN single point, 18 runs (14 atoms): from 6 s (5×5×5 k-mesh, light settings) to 23 s (4×4×4 k-mesh, spin-polarised, light settings) on 4 vCPUs, summing to 3.6 min.", "r²SCAN single point, 3 runs (28 atoms, 108 k-points, spin-polarised, light settings): 14 to 32 s each on 16 vCPUs, summing to 65 s.", "r²SCAN relaxation, 3 runs (14 atoms, 6×6×6 k-mesh): from 7 s (5 steps) to 13 s (spin-polarised, 2 steps) on 16 vCPUs (Intel Xeon), summing to 29 s.", "r²SCAN relaxation, 2 runs (14 atoms, 6×6×6 k-mesh, spin-polarised, 2 steps): 79 to 86 s each on 16 vCPUs (Intel Xeon).", "r²SCAN single point, 2 runs (14 atoms, 7×7×7 k-mesh): 16 s and 59 s (spin-polarised) on 16 vCPUs.", "r²SCAN single point with band energies, 3 runs (14 atoms, 7×7×7 k-mesh, spin-polarised): from 22 s (bands at 47 k-points) to 41 s (bands at 135 k-points) on 16 vCPUs, summing to 94 s.", "Together these used 2.2 vCPU-hours."]}}